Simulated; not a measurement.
{"formula": "K2PdTeS", "space_group": "Imm2", "property": "spin–orbit splittings at the band edges", "method": {"name": "r²SCAN with spin–orbit coupling", "program": "dft", "known_error": "In our tests on 11 semiconductors with no atom heavier than tellurium, r²SCAN's split-off energies were typically 5% under the measured ones (in Carrier and Wei, arXiv:cond-mat/0403409), while its gaps are usually too narrow, and its spin splittings have had only one test against measurement (Sakano et al., arXiv:1205.3005)."}, "notes": ["The bands, and so the gap, were made self-consistent with spin–orbit coupling, with no atom moved.", "Coordinates of k are in the reciprocal axes of the conventional cell.", "The remaining notes are on the crystal's structure and ground state.", "Without spin–orbit coupling, a narrow gap in r²SCAN+rVV10 of a compound of Sb, Te, Hg or Tl can be too wide as well as too narrow.", "With spin–orbit coupling a gap in r²SCAN+rVV10 is usually too narrow, so it needn't be nearer the real one than the gap without."], "values": {"r²SCAN_gap_without_the_coupling_eV": 1.07, "r²SCAN_gap_with_the_coupling_eV": 0.92, "valence_top_at": "near k = (0.11, 0.42, 0)", "conduction_bottom_at": "near k = (0.26, 0, 0.5)", "valence_spin_splitting_meV": 130, "conduction_spin_splitting_meV": 110}, "structure": {"cell": {"a": 3.777, "b": 9.834, "c": 7.502}, "sites": [["K", "4d", 0, 0.1911, 0], ["Pd", "2a", 0, 0, 0.4488], ["Te", "2b", 0, 0.5, 0.1899], ["S", "2b", 0, 0.5, 0.7464]], "relaxed_in": "r²SCAN+rVV10", "starting_structure": "a calculated one from the Open Quantum Materials Database"}, "ground_state": {"method": "r²SCAN+rVV10", "program": "dft", "energy_above_hull_meV_per_atom": 36, "magnetic_order": "none"}, "notes_on_the_results": {"notes": ["Without the coupling, neither edge is a threefold level that lies clear of the other bands, so no split-off energy is given.", "Spins at the valence edge: the band's two branches lie 133 meV apart. The edge is a valley away from the k-points at which time reversal makes them meet, so it has no linear coefficient. Of such points the band comes nearest to the edge at the zone-boundary point k = (0, 1, 0), 73 meV lower, near which its branches part by 2αk, with α of 0.20 eV Å along [0 1 0], 0.13 along [1 0 0], and next to nothing at right angles to both.", "Spins at the conduction edge: the band's two branches lie 106 meV apart, with their spins along [0 1 0]. The edge is a valley away from the k-points at which time reversal makes them meet, so it has no linear coefficient."]}, "run_times": {"this_property": ["r²SCAN single point, 2 runs (5 atoms): 8 s (72 k-points) and 18 s (288 k-points) on 4 vCPUs (Intel Xeon).", "r²SCAN single point with band energies, 5 runs (5 atoms, 72 k-points): from 8 s (bands at 17 k-points) to 20 s (bands at 68 k-points) on 4 vCPUs (Intel Xeon), summing to 68 s.", "r²SCAN+SOC single point with band energies (5 atoms, 72 k-points, with a search for the band edges over many further k-points): 15 s on 16 vCPUs (Intel Xeon).", "Together these used 10 vCPU-minutes."]}}